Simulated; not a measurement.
{"formula": "MgPu2I6", "space_group": "C2/m", "property": "relaxed structure and formation energy", "method": {"name": "r²SCAN+rVV10", "program": "dft", "known_error": "On compounds of Pa to Cm in our tests, with or without rVV10, it missed over 50 measured formation enthalpies by 0.07 to 0.08 eV per atom and 147 volumes by 2.2% on average."}, "notes": ["A learned potential took the relaxation's first steps, and DFT finished it. No distortion of lower symmetry was looked for, except any that an order of spins or orbitals brings, so the crystal may be unstable against one.", "The values with spin–orbit coupling rest on a further run, with no atom moved and the spins started along c. All the others leave it out. With Pa to Cm we haven't tested the coupling's effect on the formation energy against measurement, and it can differ much between functionals and between programs.", "The hull is built from a list of measured and predicted phases of these elements, in the same method. Most of those were relaxed by a learned potential and then loosely by DFT, which in a few left the potential's cell as it was.", "In our tests the cohesive energies of Th to Cm missed by up to 1 eV per atom.", "The density takes Pu's mass number as 244.", "A label such as I1 counts that element's sites, in the structure's order.", "Our list of phases has no other structure of this formula, so none was compared.", "A partly filled 5f shell has several states in r²SCAN, and a calculation can end in one that is up to 0.1 eV per atom above the lowest, with another gap and another ranking of the magnetic orders. In our tests, r²SCAN put plutonium's dihalides, Pu₂Cl₅ and Pu₂Br₅ 50 to 150 meV per atom below mixtures of the metal and the trihalide. That is doubtful, since a study of the phase diagram of Pu and PuCl₃ found no lower chloride (Los Alamos report LADC-5728).", "The moments on plutonium are the spins alone, without the orbital moment, which opposes the spin and is usually as large or larger. The real moments on plutonium, and their order, may be quite different, or they may vanish. With five 5f electrons plutonium's real moment is about 1 μB at most, and with six it is zero, so a larger spin here doesn't mean a larger real moment.", "Plutonium has no stable isotope, so this crystal is radioactive.", "r²SCAN+rVV10 can choose the wrong magnetic order, or give one to a crystal that really has none."], "caution": "Some of these results are doubtful; see the notes after them.", "values": {"formation_energy_eV_per_atom": -1.307, "energy_above_hull_meV_per_atom": 35, "cohesive_energy_eV_per_atom": 3.3, "band_gap_eV": 0.17, "gap_is_direct": false, "least_direct_gap_eV": 0.25, "density_g_per_cm3": 6.23, "volume_Å3_per_atom": 37.74, "magnetic_order": "ferromagnetic", "kind_of_order_is_decided_in_this_method": false, "net_moment_μB_per_formula_unit": 12.0, "formation_energy_with_spin_orbit_eV_per_atom": -1.249, "band_gap_with_spin_orbit_eV": 0.15, "dimensions_of_bonding": 2, "is_polar": false, "nearest_neighbours_Å": {"Mg–I": 2.93, "Pu–I": 3.14}, "neighbours": {"Mg": "6 I (4 at 2.93 and 2 at 2.97 Å) [MgI₆ octahedron]", "Pu": "6 I at 3.14 to 3.25 Å and 2 Pu at 3.76 Å [PuI₆ octahedron, angles 82 to 107°]", "I1": "1 Mg at 2.97 Å and 2 Pu at 3.19 Å", "I2": "3 Pu (1 at 3.14 and 2 at 3.17 Å)", "I3": "2 Mg at 2.93 Å (91° apart) and 1 Pu at 3.25 Å"}, "lowest_mixture_of_other_formulas": [{"formula": "PuI2", "space_group": "I4/mmm", "share_of_atoms": 0.667, "formation_energy_eV_per_atom": -1.401, "structure_is_by_analogy": true}, {"formula": "MgI2", "space_group": "P-3m1", "share_of_atoms": 0.333, "formation_energy_eV_per_atom": -1.223, "structure_is_from": "the Materials Project"}], "energy_above_that_mixture_meV_per_atom": 35}, "structure": {"cell": {"a": 16.496, "b": 4.175, "c": 10.385, "beta": 108.24}, "sites": [["Mg", "2a", 0, 0, 0], ["Pu", "4i", 0.3205, 0, 0.6419], ["I", "4i", 0.0258, 0, 0.2963], ["I", "4i", 0.3194, 0, 0.3386], ["I", "4i", 0.3705, 0, 0.971]], "relaxed_in": "r²SCAN+rVV10", "before_relaxation": {"source": "a calculated one from the Alexandria database", "space_group": "C2/m", "cell": {"a": 16.868, "b": 4.288, "c": 11.492, "beta": 111.77}, "sites": [["Mg", "2a", 0, 0, 0], ["Pu", "4i", 0.328, 0, 0.6524], ["I", "4i", 0.0208, 0, 0.2697], ["I", "4i", 0.3152, 0, 0.3722], ["I", "4i", 0.3703, 0, 0.9529]]}}, "notes_on_the_results": {"notes": ["Through its 6 I, Mg shares edges with 2 Mg and 4 Pu. Through its 6 I, Pu shares edges with 2 Mg and 4 Pu.", "The strongest bonds, judged by their lengths, form layers, and the shortest contact between those is I–I at 4.13 Å.", "The formation energy is relative to hcp Mg, distorted δ-Pu (not its usual form, antiferromagnetic in r²SCAN+rVV10, unlike the real metal) and solid I₂.", "The magnetic order is undecided, since the lowest states are too close to rank with confidence.", "The band gap is indirect, from a point near k = (0.71, 0, −0.11) to a point near k = (1, 0.43, −0.47). Both edges of the gap belong to the majority spin. The least direct gap within one spin lies at a point near k = (0.97, 0.39, −0.48). r²SCAN puts the filled 5f levels of plutonium too high and the empty ones too low, so the real gap may be much wider than r²SCAN's, as it was by 1.5 to 2 eV in our tests of three dioxides. Here k is in the reciprocal axes of the conventional cell.", "Spin–orbit coupling changes the gap by at most a third, and on average narrows the direct gaps by under a third of the least one, so the bands are taken not to be inverted by it."]}, "run_times": {"relaxation_and_ground_state": ["The learned potential PET-OMat, first guess at the structure, which DFT may not use (9 atoms): 8 s on 4 vCPUs (AMD EPYC).", "r²SCAN+rVV10 single point (9 atoms, 36 k-points, spin-polarised): 7.7 min on 4 vCPUs (Intel Xeon).", "r²SCAN+rVV10 single point, 23 runs (spin-polarised): from 22 s (9 atoms, 96 k-points, light settings) to 5.7 min (18 atoms, 30 k-points, light settings) on 16 vCPUs (Intel Xeon), summing to 41 min.", "r²SCAN+rVV10 relaxation, 5 runs (spin-polarised): from 47 s (9 atoms, 120 k-points, 2 steps) to 32 min (9 atoms, 54 k-points, 14 steps) on 16 vCPUs, summing to 39 min.", "r²SCAN+rVV10 single point with band energies, 4 runs (9 atoms, spin-polarised): from 50 s (36 k-points, bands at 18 k-points) to 1.8 min (120 k-points, bands at 134 k-points) on 16 vCPUs (Intel Xeon), summing to 5.2 min.", "r²SCAN+rVV10+SOC single point with band energies, 2 runs (9 atoms, 36 k-points): 2.5 min (bands at 18 k-points) and 4.3 min (with a search for the band edges over many further k-points) on 16 vCPUs.", "Together these used 25 vCPU-hours."]}}